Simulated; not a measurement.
{"formula": "Li2Ti6O13", "space_group": "C2/m", "property": "point defect", "of": {"defect": "interstitial Li"}, "method": {"name": "r²SCAN supercell at one k-point, searched from several starting structures in PBEsol, relaxed in VASP, given its energies by single points in our DFT code, corrected for its size, and set against HSE06's band edges", "program": "VASP 6.6.1 for the supercells' structures, with our DFT code for their energies, our DFT code for the band edges and the permittivity, and pydefect 0.10.1 for the correction", "known_error": "This sort of defect wasn't checked systematically, but donors' levels deeper than 0.1 eV were 0.4 eV from measured ones on average, and anion vacancies' 0.6 eV; formation energies were 0.5 eV off for Schottky and Frenkel pairs, nearly all in halides, and a like calculation of neutral oxygen vacancies was 0.8 eV off. All those tests but the oxygen vacancies' had VASP's energies for the supercells, and not our DFT code's. The cells weren't relaxed again in our DFT code, which would usually change the energies only slightly."}, "notes": ["Charges from +1 to −1 were calculated, in a supercell of 63 atoms whose images lie 9.5 Å apart. There, at one mean-value k-point, away from Γ, VASP relaxed six defect structures with PBEsol, and then, with r²SCAN, the best at each charge that the defect held. A relaxation stops, often at its first step in the second functional, once it is predicted to gain under 4 meV more in the first or 8 meV in the second, and that gain is counted. One that runs out of steps may have up to 50 meV left. The size correction (after Kumagai and Oba) uses a static permittivity of 15 to 43 by axis.", "Only its likeliest places were calculated, so a lower one may have been missed. Only the nearest neighbours are listed, so longer bonds may be left out. In such a compound of Ti, HSE06's gap may be too wide as well as too narrow, and the levels' depths err with it. The edges' error also passes into the formation energies of charged states, and of those with a shallow or localised carrier.", "The remaining notes are on the crystal's structure and ground state.", "In a wide-gap oxide of Ti, V, Nb, Ta, Mo or W, the gap in r²SCAN is typically 0 to 15% below the measured edge of absorption, by our tests."], "caution": "Some of these results are doubtful; see the notes after them.", "values": {"host_band_gap_eV": 4.63, "stable_charges": [1], "further_charges_may_be_stable": true, "transition_levels": [], "formation_energy_with_fermi_level_at_valence_band_top_eV": {"+1": -3.34}, "formation_energy_with_fermi_level_in_mid_gap_eV": -1.03, "growth_for_these_energies": {"favours_the_defect": "most", "chemical_potentials_from_elements_at_0_K_eV": {"Li": -1.78}, "in_equilibrium_with": ["the phases into which the crystal would decompose, in its place", "solid TiO₂ from the Materials Project", "solid Li₂TiO₃ from the Materials Project", "solid Li₅Ti₇O₁₆ (structure by analogy)"]}, "opposite_growth": {"chemical_potentials_from_elements_at_0_K_eV": {"Li": -3.07}, "in_equilibrium_with": ["the phases into which the crystal would decompose, in its place", "O₂ gas at 1000 K and 1 bar", "solid TiO₂ from the Materials Project", "solid Li₂TiO₃ from the Materials Project"], "adds_to_formation_energy_eV": 1.29}}, "structure": {"cell": {"a": 15.377, "b": 3.743, "c": 9.163, "beta": 99.5}, "sites": [["Li", "4i", 0.049, 0, 0.7527], ["Ti", "4i", 0.115, 0, 0.0939], ["Ti", "4i", 0.167, 0, 0.4354], ["Ti", "4i", 0.2295, 0, 0.7711], ["O", "2a", 0, 0, 0], ["O", "4i", 0.0736, 0, 0.2879], ["O", "4i", 0.1292, 0, 0.6129], ["O", "4i", 0.1584, 0, 0.9049], ["O", "4i", 0.2389, 0, 0.2432], ["O", "4i", 0.2958, 0, 0.5725], ["O", "4i", 0.3531, 0, 0.8878]], "relaxed_in": "r²SCAN", "starting_structure": "a measured one from the Crystallography Open Database"}, "ground_state": {"method": "r²SCAN", "program": "our DFT code", "energy_above_hull_meV_per_atom": 27, "magnetic_order": "none"}, "notes_on_the_results": {"notes": ["Aligned by the mean electrostatic potential, HSE06's valence-band top lies 0.66 eV below r²SCAN's, and its conduction-band bottom 0.57 eV above r²SCAN's, whose gap is 3.41 eV with the supercell's settings. Unless it is said below, a deep level stays put while those edges move, so its depth changes by that edge's shift.", "The formation energies and levels are from single points in our DFT code with r²SCAN, at the same k-point, on the structures that VASP relaxed: the perfect cell's and the defect's at a charge of +1, and also as the trapped electron distorts it. The elements' energies are our DFT code's too, as the chemical potentials are. The structures, the spins, the orbitals that decide which states count and the relaxation that follows a capture are VASP's. So are r²SCAN's own gap and band edges above, and the energy by which the perfect crystal traps a carrier, which therefore compares only roughly with the energies here.", "It isn't known whether the defect can turn negative.", "At a charge of +1, it has 4 O at 1.85 to 2.08 Å. At a charge of 0 the defect has the localised electron. 46% of its orbital is on one Ti, with 32% in all on two more Ti nearby. The first Ti's 6 bonds to O, of 1.84 to 2.13 Å, lengthen by between 0.02 and 0.04 Å.", "These energies put the crystal 27 meV per atom above its competing phases of other formulas, which is within the functional's error, so it is taken as level with them, which narrows the chemical potentials' range or fixes them. From its element at 0 K, whatever else that would form, it costs 1.79 eV less.", "The following capture's numbers are only for information, and aren't settled, since the energy of one of its two charges isn't. At a charge of 0 the defect can capture a hole from the valence-band top, which frees 4.13 eV. The atoms then move, by 0.6 amu^½ Å in mass-weighted distance, and give 0.45 eV to phonons, so the emission peaks at 3.67 eV. Of that relaxation, 0.30 eV is the correction for the cell's size, mostly for the ions' polarisation beyond it. The motion and its forces are only those within the cell. By the forces that set off that motion, the phonons' mean energy is 92 meV, and so the Huang–Rhys factor is 4.9. That makes the band 0.48 eV wide at half its height in the cold, and 0.50 eV at 300 K. The two states' parabolas cross 7.4 eV up, which is the classical barrier to capture without light. Any error in HSE06's gap passes into these energies.", "An electron traps itself beside it by 0.51 eV, and in the perfect crystal by 0.43 eV, both by VASP, so the defect hardly binds it, and the energy and levels at a charge of 0 aren't counted.", "These numbers aren't settled, and are only for information. With the Fermi level at the valence-band top, the formation energy came out at 0.79 eV at a charge of 0. A localised carrier's energy is from an orbital of the distorted cell without it, and moves with its band edge from r²SCAN to HSE06. Counted from the valence-band top, the runs put the level (+1/0) at 4.13 eV.", "O₂ is taken as no richer than at 1000 K and 1 bar, and all else is at 0 K. With the Fermi level less than 3.34 eV above the valence-band top its energy is below zero, so it would form until it had pushed the Fermi level back."]}, "run_times": {"this_property": ["Our DFT code, r²SCAN single point (21 atoms, 36 k-points): 12 s on 4 vCPUs (Intel Xeon).", "Our DFT code, HSE06 single point with band energies (21 atoms, 25 k-points, bands at 5 k-points): 92 s on 16 vCPUs (Intel Xeon).", "Our DFT code, r²SCAN single point with band energies (21 atoms, 80 k-points, bands at 4 k-points): 22 s on 4 vCPUs (Intel Xeon).", "Our DFT code, r²SCAN DFPT Γ-point phonons, permittivity and Born charges with their ground state (21 atoms, 36 k-points, further k-points of its own for the field's response): 48 s on 16 vCPUs (AMD EPYC).", "pydefect, finite-size charge corrections, 14 runs: 2 to 4 s each on 4 vCPUs, summing to 37 s.", "Our DFT code, r²SCAN single point, 3 runs (1 k-point): from 12 s to 12 s (both of those: 64 atoms, charged cell) on 4 vCPUs (Intel Xeon), summing to 36 s.", "Our DFT code, r²SCAN single point with band energies (21 atoms, 80 k-points, bands at 13 k-points): 15 s on 4 vCPUs (Intel Xeon).", "Its runs, timed or not, include those on the perfect crystal, and any on an element, but not those behind its hull of competing phases."]}}